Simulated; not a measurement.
{"series": "dissociative adsorption, as the face changes (reaction: AsH₃(g) → AsH₂* + H*; crystal: Ge; cover of the other sites: H)", "what_changes": "the face", "about": "These values are gathered from the members' own records, and the series may have further members that aren't given here. A pair of members is compared in the methods that have both. The methods disagree on it if two put it in opposite orders, each by more than any stated margin, and it's otherwise too close to tell if one is within that margin. Signs are counted likewise. A percentage is null where the mean size is within the margin. Agreement between methods doesn't show that they're right.", "quantities": [{"quantity": "the barrier from the lowest earlier minimum on the surface to the saddle, in eV", "methods_and_checks": ["Plane-wave PAW DFT on slabs in the DFT code, with no zero-point terms. A learned potential proposed the structures, r²SCAN+rVV10 converged them, and any other method is a single point on those. This sort of step missed our check against measurements. Against 3 measured activation energies of hydrides' and HCl's sticking on Si(001) and Ge(001), with zero-point terms added and the lowest of our mechanisms for each, r²SCAN+rVV10 was off by 0.33 eV on average (98% of their mean size), and too low in each. On the same structures the error was 0.26 eV (77%) in HSE06-D3(BJ), 0.21 eV (62%) in rev-vdW-DF2, 0.19 eV (57%) in RPBE. An apparent activation energy of sticking is only a rough measure of the saddle's energy from the gas. RPBE has no dispersion term, so can put a state that dispersion binds, as it does a large adsorbed molecule, far too high. The methods' agreement is therefore also counted without it. A value “on a cluster” is a hybrid's on the slab, corrected to the named method on a cluster that is cut from it, and so isn't independent of that hybrid's."], "members": [{"member": "(001)-2×1, at the two atoms of one dimer (bare Ge and bare Ge)", "r²SCAN+rVV10": 0.62, "HSE06-D3(BJ)": 0.7, "rev-vdW-DF2": 0.67, "RPBE": 0.67, "ωB97M-V on a cluster": 0.96}, {"member": "(110), at two bonded surface atoms (bare Ge and bare Ge)", "r²SCAN+rVV10": 0.66, "CCSD(T) on a cluster": 0.85, "HSE06-D3(BJ)": 0.75, "rev-vdW-DF2": 0.7, "RPBE": 0.69, "ωB97M-V on a cluster": 0.99}], "agreement": {"margin": 0.03, "all methods but RPBE and ωB97M-V on a cluster and CCSD(T) on a cluster": {"on_each_member's_sign": {"agree": 2, "disagree": 0}, "on_each_pair's_order": {"agree": 0, "disagree": 0, "too_close_to_tell": 1}}, "all methods": {"on_each_member's_sign": {"agree": 2, "disagree": 0}, "on_each_pair's_order": {"agree": 0, "disagree": 0, "too_close_to_tell": 1}}, "HSE06-D3(BJ) against r²SCAN+rVV10": {"on_each_member's_sign": {"agree": 2, "disagree": 0}, "on_each_pair's_order": {"agree": 1, "disagree": 0}, "mean_difference": 0.085, "mean_absolute_difference_as_percent_of_the_mean_size": 13.3, "mean_absolute_difference_in_changes_between_members_as_percent_of_their_mean_size": 25.0}, "rev-vdW-DF2 against r²SCAN+rVV10": {"on_each_member's_sign": {"agree": 2, "disagree": 0}, "on_each_pair's_order": {"agree": 0, "disagree": 0, "too_close_to_tell": 1}, "mean_difference": 0.045, "mean_absolute_difference_as_percent_of_the_mean_size": 7.0, "mean_absolute_difference_in_changes_between_members_as_percent_of_their_mean_size": 25.0}, "RPBE against r²SCAN+rVV10": {"on_each_member's_sign": {"agree": 2, "disagree": 0}, "on_each_pair's_order": {"agree": 0, "disagree": 0, "too_close_to_tell": 1}, "mean_difference": 0.04, "mean_absolute_difference_as_percent_of_the_mean_size": 6.2, "mean_absolute_difference_in_changes_between_members_as_percent_of_their_mean_size": 50.0}, "ωB97M-V on a cluster against r²SCAN+rVV10": {"on_each_member's_sign": {"agree": 2, "disagree": 0}, "on_each_pair's_order": {"agree": 0, "disagree": 0, "too_close_to_tell": 1}, "mean_difference": 0.335, "mean_absolute_difference_as_percent_of_the_mean_size": 52.3, "mean_absolute_difference_in_changes_between_members_as_percent_of_their_mean_size": 25.0}}}, {"quantity": "the largest rise on the whole way from the reactants to the products, any desorption included, in eV", "methods_and_checks": ["Plane-wave PAW DFT on slabs in the DFT code, with no zero-point terms. A learned potential proposed the structures, r²SCAN+rVV10 converged them, and any other method is a single point on those. This sort of step missed our check against measurements. Against 3 measured activation energies of hydrides' and HCl's sticking on Si(001) and Ge(001), with zero-point terms added and the lowest of our mechanisms for each, r²SCAN+rVV10 was off by 0.33 eV on average (98% of their mean size), and too low in each. On the same structures the error was 0.26 eV (77%) in HSE06-D3(BJ), 0.21 eV (62%) in rev-vdW-DF2, 0.19 eV (57%) in RPBE. An apparent activation energy of sticking is only a rough measure of the saddle's energy from the gas. RPBE has no dispersion term, so can put a state that dispersion binds, as it does a large adsorbed molecule, far too high. The methods' agreement is therefore also counted without it. A value “on a cluster” is a hybrid's on the slab, corrected to the named method on a cluster that is cut from it, and so isn't independent of that hybrid's."], "members": [{"member": "(001)-2×1, at the two atoms of one dimer (bare Ge and bare Ge)", "r²SCAN+rVV10": 0.62, "HSE06-D3(BJ)": 0.7, "rev-vdW-DF2": 0.67, "RPBE": 0.67, "ωB97M-V on a cluster": 0.96}, {"member": "(110), at two bonded surface atoms (bare Ge and bare Ge)", "r²SCAN+rVV10": 0.66, "CCSD(T) on a cluster": 0.85, "HSE06-D3(BJ)": 0.75, "rev-vdW-DF2": 0.7, "RPBE": 0.69, "ωB97M-V on a cluster": 0.99}], "agreement": {"margin": 0.03, "all methods but RPBE and ωB97M-V on a cluster and CCSD(T) on a cluster": {"on_each_member's_sign": {"agree": 2, "disagree": 0}, "on_each_pair's_order": {"agree": 0, "disagree": 0, "too_close_to_tell": 1}}, "all methods": {"on_each_member's_sign": {"agree": 2, "disagree": 0}, "on_each_pair's_order": {"agree": 0, "disagree": 0, "too_close_to_tell": 1}}, "HSE06-D3(BJ) against r²SCAN+rVV10": {"on_each_member's_sign": {"agree": 2, "disagree": 0}, "on_each_pair's_order": {"agree": 1, "disagree": 0}, "mean_difference": 0.085, "mean_absolute_difference_as_percent_of_the_mean_size": 13.3, "mean_absolute_difference_in_changes_between_members_as_percent_of_their_mean_size": 25.0}, "rev-vdW-DF2 against r²SCAN+rVV10": {"on_each_member's_sign": {"agree": 2, "disagree": 0}, "on_each_pair's_order": {"agree": 0, "disagree": 0, "too_close_to_tell": 1}, "mean_difference": 0.045, "mean_absolute_difference_as_percent_of_the_mean_size": 7.0, "mean_absolute_difference_in_changes_between_members_as_percent_of_their_mean_size": 25.0}, "RPBE against r²SCAN+rVV10": {"on_each_member's_sign": {"agree": 2, "disagree": 0}, "on_each_pair's_order": {"agree": 0, "disagree": 0, "too_close_to_tell": 1}, "mean_difference": 0.04, "mean_absolute_difference_as_percent_of_the_mean_size": 6.2, "mean_absolute_difference_in_changes_between_members_as_percent_of_their_mean_size": 50.0}, "ωB97M-V on a cluster against r²SCAN+rVV10": {"on_each_member's_sign": {"agree": 2, "disagree": 0}, "on_each_pair's_order": {"agree": 0, "disagree": 0, "too_close_to_tell": 1}, "mean_difference": 0.335, "mean_absolute_difference_as_percent_of_the_mean_size": 52.3, "mean_absolute_difference_in_changes_between_members_as_percent_of_their_mean_size": 25.0}}}, {"quantity": "the saddle's energy from the gas, in eV", "methods_and_checks": ["Plane-wave PAW DFT on slabs in the DFT code, with no zero-point terms. A learned potential proposed the structures, r²SCAN+rVV10 converged them, and any other method is a single point on those. This sort of step missed our check against measurements. Against 3 measured activation energies of hydrides' and HCl's sticking on Si(001) and Ge(001), with zero-point terms added and the lowest of our mechanisms for each, r²SCAN+rVV10 was off by 0.33 eV on average (98% of their mean size), and too low in each. On the same structures the error was 0.26 eV (77%) in HSE06-D3(BJ), 0.21 eV (62%) in rev-vdW-DF2, 0.19 eV (57%) in RPBE. An apparent activation energy of sticking is only a rough measure of the saddle's energy from the gas. RPBE has no dispersion term, so can put a state that dispersion binds, as it does a large adsorbed molecule, far too high. The methods' agreement is therefore also counted without it. A value “on a cluster” is a hybrid's on the slab, corrected to the named method on a cluster that is cut from it, and so isn't independent of that hybrid's."], "members": [{"member": "(001)-2×1, at the two atoms of one dimer (bare Ge and bare Ge)", "r²SCAN+rVV10": -0.12, "HSE06-D3(BJ)": -0.2, "rev-vdW-DF2": 0.06, "RPBE": 0.45, "ωB97M-V on a cluster": 0.13}, {"member": "(110), at two bonded surface atoms (bare Ge and bare Ge)", "r²SCAN+rVV10": 0.0, "CCSD(T) on a cluster": 0.12, "HSE06-D3(BJ)": -0.1, "rev-vdW-DF2": 0.23, "RPBE": 0.71, "ωB97M-V on a cluster": 0.24}], "agreement": {"margin": 0.03, "all methods but RPBE and ωB97M-V on a cluster and CCSD(T) on a cluster": {"on_each_member's_sign": {"agree": 0, "disagree": 2}, "on_each_pair's_order": {"agree": 1, "disagree": 0}}, "all methods": {"on_each_member's_sign": {"agree": 0, "disagree": 2}, "on_each_pair's_order": {"agree": 1, "disagree": 0}}, "HSE06-D3(BJ) against r²SCAN+rVV10": {"on_each_member's_sign": {"agree": 1, "disagree": 0, "too_close_to_tell": 1}, "on_each_pair's_order": {"agree": 1, "disagree": 0}, "mean_difference": -0.09, "mean_absolute_difference_as_percent_of_the_mean_size": 150.0, "mean_absolute_difference_in_changes_between_members_as_percent_of_their_mean_size": 16.7}, "rev-vdW-DF2 against r²SCAN+rVV10": {"on_each_member's_sign": {"agree": 0, "disagree": 1, "too_close_to_tell": 1}, "on_each_pair's_order": {"agree": 1, "disagree": 0}, "mean_difference": 0.205, "mean_absolute_difference_as_percent_of_the_mean_size": 341.7, "mean_absolute_difference_in_changes_between_members_as_percent_of_their_mean_size": 41.7}, "RPBE against r²SCAN+rVV10": {"on_each_member's_sign": {"agree": 0, "disagree": 1, "too_close_to_tell": 1}, "on_each_pair's_order": {"agree": 1, "disagree": 0}, "mean_difference": 0.64, "mean_absolute_difference_as_percent_of_the_mean_size": 1066.7, "mean_absolute_difference_in_changes_between_members_as_percent_of_their_mean_size": 116.7}, "ωB97M-V on a cluster against r²SCAN+rVV10": {"on_each_member's_sign": {"agree": 0, "disagree": 1, "too_close_to_tell": 1}, "on_each_pair's_order": {"agree": 1, "disagree": 0}, "mean_difference": 0.245, "mean_absolute_difference_as_percent_of_the_mean_size": 408.3, "mean_absolute_difference_in_changes_between_members_as_percent_of_their_mean_size": 8.3}}}, {"quantity": "the adsorption energy, in eV", "methods_and_checks": ["Plane-wave PAW DFT on slabs in the DFT code, with no zero-point terms. A learned potential proposed the structures, r²SCAN+rVV10 converged them, and any other method is a single point on those. This sort of step missed our check against measurements. Against 3 measured activation energies of hydrides' and HCl's sticking on Si(001) and Ge(001), with zero-point terms added and the lowest of our mechanisms for each, r²SCAN+rVV10 was off by 0.33 eV on average (98% of their mean size), and too low in each. On the same structures the error was 0.26 eV (77%) in HSE06-D3(BJ), 0.21 eV (62%) in rev-vdW-DF2, 0.19 eV (57%) in RPBE. An apparent activation energy of sticking is only a rough measure of the saddle's energy from the gas. RPBE has no dispersion term, so can put a state that dispersion binds, as it does a large adsorbed molecule, far too high. The methods' agreement is therefore also counted without it. A value “on a cluster” is a hybrid's on the slab, corrected to the named method on a cluster that is cut from it, and so isn't independent of that hybrid's."], "members": [{"member": "(001)-2×1, at the two atoms of one dimer (bare Ge and bare Ge)", "r²SCAN+rVV10": -0.74, "HSE06-D3(BJ)": -0.9, "rev-vdW-DF2": -0.61, "RPBE": -0.22, "ωB97M-V on a cluster": -0.83}, {"member": "(110), at two bonded surface atoms (bare Ge and bare Ge)", "r²SCAN+rVV10": -0.66, "CCSD(T) on a cluster": -0.73, "HSE06-D3(BJ)": -0.84, "rev-vdW-DF2": -0.48, "RPBE": 0.02, "ωB97M-V on a cluster": -0.75}], "agreement": {"margin": 0.03, "all methods but RPBE and ωB97M-V on a cluster and CCSD(T) on a cluster": {"on_each_member's_sign": {"agree": 2, "disagree": 0}, "on_each_pair's_order": {"agree": 1, "disagree": 0}}, "all methods": {"on_each_member's_sign": {"agree": 1, "disagree": 0, "too_close_to_tell": 1}, "on_each_pair's_order": {"agree": 1, "disagree": 0}}, "HSE06-D3(BJ) against r²SCAN+rVV10": {"on_each_member's_sign": {"agree": 2, "disagree": 0}, "on_each_pair's_order": {"agree": 1, "disagree": 0}, "mean_difference": -0.17, "mean_absolute_difference_as_percent_of_the_mean_size": 24.3, "mean_absolute_difference_in_changes_between_members_as_percent_of_their_mean_size": 25.0}, "rev-vdW-DF2 against r²SCAN+rVV10": {"on_each_member's_sign": {"agree": 2, "disagree": 0}, "on_each_pair's_order": {"agree": 1, "disagree": 0}, "mean_difference": 0.155, "mean_absolute_difference_as_percent_of_the_mean_size": 22.1, "mean_absolute_difference_in_changes_between_members_as_percent_of_their_mean_size": 62.5}, "RPBE against r²SCAN+rVV10": {"on_each_member's_sign": {"agree": 1, "disagree": 0, "too_close_to_tell": 1}, "on_each_pair's_order": {"agree": 1, "disagree": 0}, "mean_difference": 0.6, "mean_absolute_difference_as_percent_of_the_mean_size": 85.7, "mean_absolute_difference_in_changes_between_members_as_percent_of_their_mean_size": 200.0}, "ωB97M-V on a cluster against r²SCAN+rVV10": {"on_each_member's_sign": {"agree": 2, "disagree": 0}, "on_each_pair's_order": {"agree": 1, "disagree": 0}, "mean_difference": -0.09, "mean_absolute_difference_as_percent_of_the_mean_size": 12.9, "mean_absolute_difference_in_changes_between_members_as_percent_of_their_mean_size": 0.0}}}, {"quantity": "the reaction energy, in eV", "methods_and_checks": ["Plane-wave PAW DFT on slabs in the DFT code, with no zero-point terms. A learned potential proposed the structures, r²SCAN+rVV10 converged them, and any other method is a single point on those. This sort of step missed our check against measurements. Against 3 measured activation energies of hydrides' and HCl's sticking on Si(001) and Ge(001), with zero-point terms added and the lowest of our mechanisms for each, r²SCAN+rVV10 was off by 0.33 eV on average (98% of their mean size), and too low in each. On the same structures the error was 0.26 eV (77%) in HSE06-D3(BJ), 0.21 eV (62%) in rev-vdW-DF2, 0.19 eV (57%) in RPBE. An apparent activation energy of sticking is only a rough measure of the saddle's energy from the gas. RPBE has no dispersion term, so can put a state that dispersion binds, as it does a large adsorbed molecule, far too high. The methods' agreement is therefore also counted without it. A value “on a cluster” is a hybrid's on the slab, corrected to the named method on a cluster that is cut from it, and so isn't independent of that hybrid's."], "members": [{"member": "(001)-2×1, at the two atoms of one dimer (bare Ge and bare Ge)", "r²SCAN+rVV10": -1.92, "HSE06-D3(BJ)": -2.02, "rev-vdW-DF2": -1.54, "RPBE": -1.18, "ωB97M-V on a cluster": -2.01}, {"member": "(110), at two bonded surface atoms (bare Ge and bare Ge)", "r²SCAN+rVV10": -1.88, "HSE06-D3(BJ)": -2.02, "rev-vdW-DF2": -1.47, "RPBE": -1.01}], "agreement": {"margin": 0.03, "all methods but RPBE and ωB97M-V on a cluster": {"on_each_member's_sign": {"agree": 2, "disagree": 0}, "on_each_pair's_order": {"agree": 0, "disagree": 0, "too_close_to_tell": 1}}, "all methods": {"on_each_member's_sign": {"agree": 2, "disagree": 0}, "on_each_pair's_order": {"agree": 0, "disagree": 0, "too_close_to_tell": 1}}, "HSE06-D3(BJ) against r²SCAN+rVV10": {"on_each_member's_sign": {"agree": 2, "disagree": 0}, "on_each_pair's_order": {"agree": 0, "disagree": 0, "too_close_to_tell": 1}, "mean_difference": -0.12, "mean_absolute_difference_as_percent_of_the_mean_size": 6.3, "mean_absolute_difference_in_changes_between_members_as_percent_of_their_mean_size": 100.0}, "rev-vdW-DF2 against r²SCAN+rVV10": {"on_each_member's_sign": {"agree": 2, "disagree": 0}, "on_each_pair's_order": {"agree": 1, "disagree": 0}, "mean_difference": 0.395, "mean_absolute_difference_as_percent_of_the_mean_size": 20.8, "mean_absolute_difference_in_changes_between_members_as_percent_of_their_mean_size": 75.0}, "RPBE against r²SCAN+rVV10": {"on_each_member's_sign": {"agree": 2, "disagree": 0}, "on_each_pair's_order": {"agree": 1, "disagree": 0}, "mean_difference": 0.805, "mean_absolute_difference_as_percent_of_the_mean_size": 42.4, "mean_absolute_difference_in_changes_between_members_as_percent_of_their_mean_size": 325.0}}}]}